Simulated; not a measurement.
{"material": "amorphous Ta₀.₉Al₀.₁O₂.₄ on monolayer WSe₂", "family": "amorphous insulators on monolayer channels", "design": {"channel": "WSe2", "host": "Ta", "guest": "Al", "share": 0.1, "nitrogen": 0}, "what": "one periodic stack of amorphous Ta₀.₉Al₀.₁O₂.₄ and monolayer WSe₂, with two interfaces", "formula": "Al3Ta31W12H8O86Se24", "method": "A stack is periodic, with one perfect trigonal prismatic sheet of 12 formula units between the two faces of a film of the insulator. The film was melted and quenched alone by the learned potential PET-MAD, with every mass set to 25 u, and four hydrogens on each face, which extra anions balance (two H₂O in an oxide). Restraints kept it within 21 Å, the anions apart, and each hydrogen on an anion near its face. That potential, with D3's dispersion, laid the sheet on the film and set the stack's height. Then r²SCAN+rVV10 relaxed its atoms for up to about eight steps at Γ, and r²SCAN at one other k-point lined up the sheet and the film's middle by the potentials at their atoms. The insulator's edges are medians over 6 cells of the glass alone, which PET-MAD quenched and r²SCAN relaxed. They are from PBE0 with 1/ε∞ of exact exchange, in one snapshot of PET-MAD's zero-point and 300 K vibrations. The sheet is cut from the 2H crystal, as r²SCAN+rVV10 relaxes that. Its edges are the free sheet's in HSE06, each moved as spin–orbit coupling moves r²SCAN's. The code is our DFT code, but for the crystal, the spin–orbit shifts and the glass's ε∞, which are VASP's.", "check_against_measurements": {"summary": "This method failed its check, against 20 barriers for holes by photoemission on MoS₂ and WS₂ of one or more layers. A change of insulator was 1.31 eV off (root mean square), where 0.5 was allowed and predicting no change gives 1.28. The values were 1.0 eV off, and the worst, one each of TiO₂ and ZnO, 2.5 eV. Three changes of channel on silica were 0.95 eV off, against 0.57. Six conduction edges by internal photoemission were from 0.4 eV too low to 1.4 eV too high. These figures are from before hydrogen was tethered to the anions in the melt. The channel's gap, which the barrier for electrons subtracts, is unchecked, as are the density, the permittivity and the bonds.", "properties": {}}, "caveats": ["The barriers rest on the dipoles of the film's faces, which the potential and the assumed amount of hydrogen set, and the standard errors leave that out. The potential feels no long-range field, and nothing keeps a film unpolarised. So a stack's barriers are for the film's middle, between faces whose own can differ by 2 eV. An insulator that is grown on a sheet may meet it quite differently, and its screening of the sheet's gap isn't included.", "A stack has a gap if r²SCAN gives it over 0.3 eV at its one k-point. The others are averaged in, and the mean is unsound if they are the majority.", "By our own rule, a cell is partly crystallised if its cations' strongest Bragg peak is over half a perfect crystal's. Glassy ones have 0.15 to 0.4 of it, and some lie between.", "The hybrid's gaps of these glasses can miss those of real films by about 2 eV either way. Silica's is 9.9 eV against a measured 8.9 (Afanas'ev and Stesmans, 2000).", "The quick quench leaves defects in some films, such as molecules of water, or silicon with under four anions."], "this_stack": {"electron_barrier_ev": 0.831, "hole_barrier_ev": 3.153, "r2scan_gap_at_one_k_point_ev": 2.038}, "mean_of_all_stacks": {"electron_barrier_ev": 0.254, "hole_barrier_ev": 3.731, "percent_with_a_gap": 100.0}, "partly_crystallised": false, "strongest_bragg_peak_of_the_cations": 0.266, "closest_pair_across_without_hydrogen": {"atoms": "Se–O", "angstrom": 3.04}, "hydrogens_on_no_anion": 0, "oxygens_with_two_or_more_hydrogens": 1, "quench_ps": 14.4, "structure_from_learned_potential": {"lattice_angstrom": [[11.424, 0.0, 0.0], [-5.712, 9.894, 0.0], [0.0, 0.0, 25.145]], "sites_fractional": [["W", 0.1729, 0.6764, 0.0625], ["Se", 0.841, 0.3453, 0.996], ["Se", 0.8392, 0.3435, 0.129], ["W", 0.3405, 0.0106, 0.0621], ["Se", 0.0066, 0.6771, 0.9967], ["Se", 0.0069, 0.6768, 0.1293], ["W", 0.1748, 0.1772, 0.0625], ["Se", 0.8404, 0.8426, 0.9978], ["Se", 0.8409, 0.8441, 0.1294], ["W", 0.3406, 0.5108, 0.0625], ["Se", 0.0082, 0.18, 0.9978], ["Se", 0.0081, 0.1778, 0.1286], ["W", 0.5063, 0.843, 0.0615], ["Se", 0.1737, 0.5105, 0.9963], ["Se", 0.1744, 0.5109, 0.129], ["W", 0.5079, 0.344, 0.0623], ["Se", 0.173, 0.0098, 0.9964], ["Se", 0.1747, 0.0111, 0.1287], ["W", 0.6738, 0.677, 0.0633], ["Se", 0.341, 0.3441, 0.9963], ["Se", 0.3409, 0.3437, 0.128], ["W", 0.8418, 0.0105, 0.0627], ["Se", 0.5079, 0.6764, 0.9962], ["Se", 0.5068, 0.6782, 0.1284], ["W", 0.674, 0.1788, 0.0618], ["Se", 0.3395, 0.8431, 0.9959], ["Se", 0.3402, 0.8435, 0.1279], ["W", 0.8403, 0.5104, 0.063], ["Se", 0.5071, 0.1775, 0.9958], ["Se", 0.5072, 0.1771, 0.1282], ["W", 0.0075, 0.8436, 0.0632], ["Se", 0.6748, 0.5119, 0.9969], ["Se", 0.6731, 0.5101, 0.1293], ["W", 0.0066, 0.3455, 0.063], ["Se", 0.6751, 0.0107, 0.9961], ["Se", 0.6741, 0.0112, 0.1266], ["O", 0.8554, 0.4277, 0.7094], ["O", 0.0894, 0.9027, 0.4395], ["O", 0.4405, 0.121, 0.5709], ["O", 0.9484, 0.7907, 0.6964], ["O", 0.7357, 0.6279, 0.5725], ["Ta", 0.8342, 0.3244, 0.6381], ["Ta", 0.3067, 0.5263, 0.2854], ["Al", 0.7997, 0.7659, 0.3143], ["O", 0.4589, 0.6032, 0.4489], ["O", 0.8464, 0.45, 0.4545], ["O", 0.9349, 0.8843, 0.3524], ["Ta", 0.6577, 0.3204, 0.8229], ["O", 0.5383, 0.9117, 0.3397], ["O", 0.2382, 0.0563, 0.3544], ["O", 0.9708, 0.289, 0.7722], ["Ta", 0.1865, 0.5784, 0.6301], ["O", 0.7741, 0.114, 0.3568], ["O", 0.6498, 0.1471, 0.845], ["Ta", 0.6237, 0.9986, 0.8055], ["O", 0.2169, 0.7551, 0.6547], ["O", 0.5995, 0.6888, 0.7718], ["O", 0.3749, 0.4811, 0.7291], ["O", 0.5658, 0.9427, 0.6523], ["Ta", 0.9676, 0.2516, 0.3216], ["O", 0.3794, 0.7334, 0.7378], ["O", 0.8871, 0.221, 0.672], ["O", 0.6125, 0.2452, 0.7506], ["O", 0.4632, 0.9736, 0.7614], ["O", 0.2254, 0.1404, 0.6393], ["O", 0.1192, 0.3813, 0.2815], ["O", 0.2005, 0.5066, 0.4508], ["O", 0.8392, 0.6936, 0.263], ["O", 0.1807, 0.074, 0.5379], ["O", 0.4399, 0.1848, 0.8242], ["Ta", 0.7999, 0.7169, 0.6398], ["Ta", 0.3893, 0.1725, 0.3981], ["O", 0.7879, 0.7538, 0.4755], ["O", 0.6798, 0.7805, 0.6429], ["O", 0.7161, 0.3974, 0.5391], ["Ta", 0.4452, 0.2026, 0.6351], ["Ta", 0.5648, 0.82, 0.5955], ["Ta", 0.6951, 0.9991, 0.2951], ["O", 0.9587, 0.8578, 0.5957], ["Ta", 0.9423, 0.1323, 0.7297], ["O", 0.2305, 0.4304, 0.6349], ["O", 0.9556, 0.6705, 0.5136], ["O", 0.4295, 0.914, 0.4455], ["O", 0.6757, 0.9174, 0.4338], ["O", 0.4656, 0.3505, 0.3768], ["O", 0.4353, 0.3617, 0.6262], ["O", 0.4864, 0.6653, 0.5498], ["O", 0.9626, 0.3297, 0.4877], ["O", 0.4976, 0.9154, 0.5503], ["O", 0.3937, 0.708, 0.6363], ["O", 0.8469, 0.4141, 0.8153], ["O", 0.5401, 0.9397, 0.2384], ["O", 0.9447, 0.0332, 0.6664], ["O", 0.384, 0.5184, 0.3476], ["O", 0.7421, 0.8728, 0.2863], ["Al", 0.094, 0.7756, 0.4755], ["Ta", 0.403, 0.9869, 0.515], ["O", 0.2057, 0.9665, 0.7598], ["O", 0.277, 0.3654, 0.5215], ["O", 0.6314, 0.5031, 0.453], ["O", 0.0958, 0.6632, 0.4281], ["O", 0.1997, 0.5265, 0.8057], ["Ta", 0.3963, 0.8606, 0.6851], ["O", 0.8452, 0.1578, 0.262], ["O", 0.5204, 0.1294, 0.3737], ["Ta", 0.7708, 0.5715, 0.5076], ["O", 0.7783, 0.2212, 0.5741], ["O", 0.9787, 0.3905, 0.3671], ["Ta", 0.0217, 0.8071, 0.7638], ["Ta", 0.3944, 0.1053, 0.7582], ["O", 0.9375, 0.9974, 0.7777], ["Ta", 0.7935, 0.9123, 0.4826], ["Al", 0.6862, 0.4091, 0.7123], ["O", 0.4531, 0.5324, 0.8421], ["O", 0.4856, 0.8029, 0.8326], ["O", 0.3424, 0.7127, 0.2765], ["O", 0.8435, 0.7322, 0.7981], ["Ta", 0.5339, 0.5361, 0.3996], ["Ta", 0.0507, 0.0416, 0.6083], ["O", 0.9711, 0.0529, 0.4576], ["O", 0.0456, 0.8844, 0.8429], ["O", 0.3989, 0.2459, 0.7143], ["O", 0.6408, 0.2961, 0.6502], ["Ta", 0.2942, 0.3407, 0.6783], ["O", 0.3918, 0.0343, 0.6765], ["Ta", 0.6386, 0.5865, 0.8277], ["O", 0.0399, 0.1598, 0.3515], ["O", 0.7233, 0.7314, 0.879], ["Ta", 0.0742, 0.0151, 0.3917], ["O", 0.669, 0.6613, 0.3578], ["Ta", 0.7856, 0.2941, 0.5051], ["O", 0.6518, 0.4666, 0.7741], ["Ta", 0.0263, 0.4789, 0.4338], ["O", 0.0493, 0.6633, 0.7718], ["O", 0.136, 0.2341, 0.7194], ["O", 0.2297, 0.8546, 0.5204], ["O", 0.4072, 0.1292, 0.4678], ["O", 0.9895, 0.4752, 0.6114], ["O", 0.6397, 0.4419, 0.8709], ["O", 0.0112, 0.1467, 0.5599], ["O", 0.7326, 0.9164, 0.5499], ["Ta", 0.412, 0.6169, 0.7804], ["Ta", 0.5828, 0.0128, 0.406], ["Ta", 0.1417, 0.1841, 0.5022], ["O", 0.7432, 0.9625, 0.8478], ["O", 0.6644, 0.145, 0.4655], ["O", 0.1157, 0.5121, 0.7028], ["Ta", 0.0032, 0.4674, 0.7621], ["O", 0.3937, 0.5035, 0.2335], ["Ta", 0.3294, 0.5459, 0.5076], ["O", 0.2217, 0.1892, 0.4328], ["O", 0.9749, 0.0184, 0.898], ["O", 0.2218, 0.5882, 0.5537], ["O", 0.7417, 0.0473, 0.7499], ["Ta", 0.8644, 0.8929, 0.8436], ["O", 0.7194, 0.555, 0.6751], ["H", 0.4579, 0.8478, 0.247], ["H", 0.356, 0.763, 0.3093], ["H", 0.9204, 0.6887, 0.2639], ["H", 0.5604, 0.9465, 0.2001], ["H", 0.529, 0.7862, 0.8624], ["H", 0.9389, 0.0741, 0.9103], ["H", 0.1274, 0.9663, 0.852], ["H", 0.1804, 0.462, 0.8338]]}, "structure_after_r2scan": {"lattice_angstrom": [[11.424, 0.0, 0.0], [-5.712, 9.894, 0.0], [0.0, 0.0, 25.145]], "sites_fractional": [["W", 0.1584, 0.7033, 0.0612], ["Se", 0.8252, 0.3713, 0.9945], ["Se", 0.8248, 0.3704, 0.1278], ["W", 0.3261, 0.0372, 0.0612], ["Se", 0.9914, 0.7036, 0.9949], ["Se", 0.9918, 0.7031, 0.1279], ["W", 0.1593, 0.2035, 0.0609], ["Se", 0.8241, 0.8685, 0.9961], ["Se", 0.8255, 0.87, 0.1285], ["W", 0.3254, 0.5364, 0.0612], ["Se", 0.9919, 0.2044, 0.9953], ["Se", 0.9933, 0.2042, 0.1277], ["W", 0.4911, 0.8691, 0.0606], ["Se", 0.1586, 0.5368, 0.9949], ["Se", 0.1589, 0.5366, 0.1278], ["W", 0.4919, 0.3702, 0.0611], ["Se", 0.1593, 0.0361, 0.995], ["Se", 0.1596, 0.0376, 0.1277], ["W", 0.658, 0.703, 0.0621], ["Se", 0.3258, 0.3703, 0.9943], ["Se", 0.3249, 0.3691, 0.1273], ["W", 0.8264, 0.0366, 0.0615], ["Se", 0.4925, 0.7028, 0.9946], ["Se", 0.4908, 0.7034, 0.1278], ["W", 0.6585, 0.205, 0.0608], ["Se", 0.3247, 0.8698, 0.9945], ["Se", 0.3252, 0.87, 0.1274], ["W", 0.8246, 0.537, 0.0614], ["Se", 0.4919, 0.2039, 0.9942], ["Se", 0.4922, 0.2041, 0.1276], ["W", 0.9922, 0.8702, 0.0617], ["Se", 0.6585, 0.5379, 0.9951], ["Se", 0.6575, 0.536, 0.1283], ["W", 0.9914, 0.3706, 0.0614], ["Se", 0.6593, 0.0369, 0.9948], ["Se", 0.6589, 0.0378, 0.1261], ["O", 0.8554, 0.4146, 0.7107], ["O", 0.1042, 0.8975, 0.4338], ["O", 0.4521, 0.116, 0.5691], ["O", 0.9476, 0.7813, 0.6999], ["O", 0.7447, 0.6298, 0.5741], ["Ta", 0.8355, 0.3171, 0.6394], ["Ta", 0.3172, 0.5307, 0.2858], ["Al", 0.8037, 0.7582, 0.315], ["O", 0.4533, 0.5904, 0.4516], ["O", 0.8485, 0.4476, 0.457], ["O", 0.9552, 0.8781, 0.3445], ["Ta", 0.6589, 0.3095, 0.8234], ["O", 0.5563, 0.9029, 0.3439], ["O", 0.2598, 0.0598, 0.3505], ["O", 0.9718, 0.2735, 0.7704], ["Ta", 0.1864, 0.5697, 0.632], ["O", 0.7874, 0.1094, 0.3567], ["O", 0.6516, 0.1366, 0.8442], ["Ta", 0.6265, 0.9881, 0.805], ["O", 0.2149, 0.7458, 0.6567], ["O", 0.6008, 0.6749, 0.7705], ["O", 0.3708, 0.4676, 0.7304], ["O", 0.565, 0.9281, 0.6539], ["Ta", 0.9797, 0.2483, 0.3193], ["O", 0.3799, 0.7234, 0.7399], ["O", 0.8905, 0.2128, 0.6713], ["O", 0.6141, 0.2357, 0.751], ["O", 0.4651, 0.9648, 0.7611], ["O", 0.2267, 0.1292, 0.6365], ["O", 0.1314, 0.3836, 0.2813], ["O", 0.1924, 0.4828, 0.4544], ["O", 0.8093, 0.6459, 0.2721], ["O", 0.1888, 0.0661, 0.5359], ["O", 0.4423, 0.1763, 0.8241], ["Ta", 0.801, 0.7069, 0.6433], ["Ta", 0.4085, 0.1724, 0.3957], ["O", 0.8175, 0.7761, 0.4828], ["O", 0.6759, 0.7635, 0.6482], ["O", 0.7292, 0.4051, 0.544], ["Ta", 0.446, 0.1913, 0.6336], ["Ta", 0.5652, 0.8042, 0.5977], ["Ta", 0.7053, 0.9941, 0.2946], ["O", 0.9724, 0.8422, 0.6003], ["Ta", 0.9429, 0.1186, 0.7275], ["O", 0.2273, 0.4173, 0.6356], ["O", 0.9716, 0.6752, 0.5122], ["O", 0.4454, 0.9026, 0.4436], ["O", 0.7096, 0.9445, 0.4449], ["O", 0.4894, 0.3565, 0.3807], ["O", 0.4365, 0.3514, 0.6266], ["O", 0.4819, 0.6445, 0.5544], ["O", 0.9495, 0.3104, 0.487], ["O", 0.497, 0.8975, 0.5521], ["O", 0.3891, 0.6936, 0.6394], ["O", 0.8495, 0.3998, 0.816], ["O", 0.543, 0.9392, 0.2427], ["O", 0.9491, 0.0281, 0.6607], ["O", 0.3976, 0.5196, 0.3475], ["O", 0.7551, 0.8704, 0.2848], ["Al", 0.1094, 0.7732, 0.4719], ["Ta", 0.4232, 0.9836, 0.512], ["O", 0.2084, 0.9562, 0.7611], ["O", 0.2701, 0.3486, 0.5246], ["O", 0.6491, 0.5221, 0.4558], ["O", 0.104, 0.6511, 0.4279], ["O", 0.1944, 0.513, 0.8063], ["Ta", 0.3959, 0.8492, 0.6866], ["O", 0.8532, 0.1537, 0.2618], ["O", 0.544, 0.1308, 0.3751], ["Ta", 0.7862, 0.5779, 0.5091], ["O", 0.7752, 0.2119, 0.5757], ["O", 0.9843, 0.3803, 0.3677], ["Ta", 0.0247, 0.7964, 0.7662], ["Ta", 0.3958, 0.0959, 0.7583], ["O", 0.9372, 0.9839, 0.7758], ["Ta", 0.8278, 0.9353, 0.4934], ["Al", 0.6868, 0.3974, 0.7132], ["O", 0.4572, 0.5253, 0.843], ["O", 0.4887, 0.7933, 0.8326], ["O", 0.3424, 0.7141, 0.2787], ["O", 0.8457, 0.7234, 0.8004], ["Ta", 0.5414, 0.54, 0.4012], ["Ta", 0.0542, 0.0249, 0.6045], ["O", 0.9944, 0.0551, 0.447], ["O", 0.0479, 0.8753, 0.8443], ["O", 0.3994, 0.2357, 0.7139], ["O", 0.6401, 0.2857, 0.6512], ["Ta", 0.2949, 0.3303, 0.6784], ["O", 0.3942, 0.0258, 0.6765], ["Ta", 0.6434, 0.5786, 0.8295], ["O", 0.0552, 0.1546, 0.3453], ["O", 0.7255, 0.7263, 0.8793], ["Ta", 0.0886, 0.0099, 0.3853], ["O", 0.6789, 0.6758, 0.3637], ["Ta", 0.7805, 0.2888, 0.5082], ["O", 0.6558, 0.4574, 0.7752], ["Ta", 0.0241, 0.4654, 0.4347], ["O", 0.0487, 0.6506, 0.7731], ["O", 0.1368, 0.2168, 0.7185], ["O", 0.2473, 0.8548, 0.5153], ["O", 0.4078, 0.1166, 0.4645], ["O", 0.9892, 0.4676, 0.6121], ["O", 0.6453, 0.4345, 0.8715], ["O", 0.9839, 0.0904, 0.5449], ["O", 0.7308, 0.9017, 0.557], ["Ta", 0.4166, 0.6073, 0.7812], ["Ta", 0.6029, 0.0102, 0.4075], ["Ta", 0.1532, 0.1724, 0.4952], ["O", 0.7478, 0.9567, 0.847], ["O", 0.6455, 0.1356, 0.4739], ["O", 0.1151, 0.5029, 0.7036], ["Ta", 0.0051, 0.454, 0.7644], ["O", 0.4079, 0.5194, 0.2329], ["Ta", 0.3256, 0.5308, 0.5109], ["O", 0.2417, 0.1889, 0.4292], ["O", 0.9842, 0.0216, 0.8951], ["O", 0.22, 0.5787, 0.5549], ["O", 0.7414, 0.0322, 0.7483], ["Ta", 0.8689, 0.8877, 0.8443], ["O", 0.7214, 0.5428, 0.6759], ["H", 0.4598, 0.8482, 0.2518], ["H", 0.3356, 0.7543, 0.3117], ["H", 0.8769, 0.6735, 0.245], ["H", 0.5558, 0.9535, 0.204], ["H", 0.5274, 0.7784, 0.8644], ["H", 0.9524, 0.0816, 0.9066], ["H", 0.1298, 0.9563, 0.8544], ["H", 0.1774, 0.4498, 0.8349]]}, "definitions": "The barrier for holes is the channel's valence edge less the insulator's, and that for electrons is the insulator's conduction edge less the channel's. By our own rule, the glass's valence edge passes over one filled level for every 20 anions, which in oxides usually puts it 0.2 to 0.7 eV under the highest, and with nitrogen can put it further. Its conduction edge passes over up to as many empty levels that are spread over fewer than ten atoms.", "run_times": ["r²SCAN and HSE06 on the channel in our DFT code, 2 runs (3 to 12 atoms): 24 to 45 s each on 16 vCPUs (AMD EPYC, Intel Xeon).", "melt, quench and vibrations of the glass with PET-MAD, 6 runs (102 atoms): 797 to 1,451 s each on 4 vCPUs (AMD EPYC, Intel Xeon).", "r²SCAN relaxation of the glass in our DFT code, 6 runs (102 atoms): 92 to 294 s each on 16 vCPUs (AMD EPYC).", "levels of the glass in our DFT code, once with HSE06 and twice with dielectric-dependent PBE0, 6 runs (102 atoms): 207 to 438 s each on 16 vCPUs (AMD EPYC, Intel Xeon).", "melt and quench of the film with PET-MAD, 16 runs (128 atoms): 969 to 3,145 s each on 4 vCPUs (AMD EPYC, Intel Xeon).", "relaxation of the sheet on the film with PET-MAD and D3, 16 runs (164 atoms): 273 to 1,157 s each on 4 vCPUs (AMD EPYC, Intel Xeon).", "r²SCAN+rVV10 relaxation of the stack in our DFT code, 16 runs (164 atoms): 77 to 345 s each on 16 vCPUs (AMD EPYC, Intel Xeon)."]}